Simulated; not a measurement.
{"formula": "BaSr6Au3", "space_group": "P2_1/m", "property": "electric field gradients and quadrupole couplings", "method": {"name": "r²SCAN", "program": "dft", "known_error": "In our tests on 74 crystals, 83 quadrupole couplings of various elements lay typically 10% from the measured ones, and within 25% four times in five, though small ones can be far off."}, "notes": ["The gradients are for atoms at rest. Vzz is the tensor's principal value of largest size. A coupling is the size of eQVzz/h, for the isotope's tabulated quadrupole moment Q (Stone, IAEA, INDC(NDS)-0833, 2021). A site's number counts its element's sites in the structure's order. The gradients are calculated with harder PAW data than usual, which can change the gradients at elements other than Au by about a tenth.", "Spin–orbit coupling is left out, which can move the gradients at and beside Au. In our tests it moved some heavy elements' by next to nothing, and Bi's in Bi₂Se₃ by over half."], "caution": "Some of these results are doubtful; see the notes after them.", "structure": {"cell": {"a": 13.168, "b": 4.696, "c": 15.039, "beta": 114.43}, "sites": [["Ba", "2e", 0.188, 0.25, 0.0872], ["Sr", "2e", 0.1034, 0.25, 0.483], ["Sr", "2e", 0.3206, 0.25, 0.7458], ["Sr", "2e", 0.504, 0.25, 0.3741], ["Sr", "2e", 0.6084, 0.25, 0.9921], ["Sr", "2e", 0.7718, 0.25, 0.6495], ["Sr", "2e", 0.9271, 0.25, 0.1959], ["Au", "2e", 0.0292, 0.25, 0.6567], ["Au", "2e", 0.347, 0.25, 0.5009], ["Au", "2e", 0.5009, 0.25, 0.1531]], "relaxed_in": "r²SCAN", "starting_structure": "a calculated one from the Alexandria database"}, "values": {"sites": {"Ba": {"Vzz_1e21_V_per_m2": -3.21, "asymmetry": 0.14, "isotope": "137Ba", "quadrupole_coupling_size_MHz": 18.3, "highest_NQR_line_MHz": 9.2}, "Sr1": {"Vzz_1e21_V_per_m2": -0.67, "asymmetry": 0.38, "isotope": "87Sr", "quadrupole_coupling_size_MHz": 4.91, "highest_NQR_line_MHz": 0.809}, "Sr2": {"Vzz_1e21_V_per_m2": 2.46, "asymmetry": 0.23, "isotope": "87Sr", "quadrupole_coupling_size_MHz": 18.1, "highest_NQR_line_MHz": 3.01}, "Sr3": {"Vzz_1e21_V_per_m2": -2.18, "asymmetry": 0.51, "isotope": "87Sr", "quadrupole_coupling_size_MHz": 16.1, "highest_NQR_line_MHz": 2.62}, "Sr4": {"Vzz_1e21_V_per_m2": 4.39, "asymmetry": 0.03, "isotope": "87Sr", "quadrupole_coupling_size_MHz": 32.4, "highest_NQR_line_MHz": 5.4}, "Sr5": {"Vzz_1e21_V_per_m2": 3.6, "asymmetry": 0.05, "isotope": "87Sr", "quadrupole_coupling_size_MHz": 26.6, "highest_NQR_line_MHz": 4.43}, "Sr6": {"Vzz_1e21_V_per_m2": 3.65, "asymmetry": 0.5, "isotope": "87Sr", "quadrupole_coupling_size_MHz": 27.0, "highest_NQR_line_MHz": 4.4}}}, "ground_state": {"method": "r²SCAN", "program": "dft", "energy_above_hull_meV_per_atom": 62, "magnetic_order": "none"}, "notes_on_the_results": {"notes": ["By Löwdin's projections, Au1's d orbitals hold 9.68 electrons, and dxy + dx²−y² − (dxz + dyz)/2 − dz² is −0.01, with z along the axis of Vzz; Au2's d orbitals hold 9.69 electrons, and dxy + dx²−y² − (dxz + dyz)/2 − dz² is −0.01, with z along the axis of Vzz; Au3's d orbitals hold 9.70 electrons, and dxy + dx²−y² − (dxz + dyz)/2 − dz² is −0.01, with z along the axis of Vzz. These counts move charge from anions to cations, so they compare only between sites with like neighbours, and to about 0.03 electron. A positive imbalance makes Vzz more positive, but uneven p orbitals, which aren't counted, often outweigh it.", "At Ba, Sr1, Sr2, Sr3, Sr4, Sr5 and Sr6, a coarser mesh of k-points may change the gradient by up to a quarter, or by 0.04 × 10²¹ V/m² where it is small.", "Where the asymmetry is near 1, Vzz's sign and axis say little."]}, "run_times": {"this_property": ["r²SCAN single point with electric field gradients, 2 runs (20 atoms, 800 eV cutoff): 2.0 min (120 k-points) and 3.4 min (240 k-points) on 16 vCPUs (Intel Xeon).", "r²SCAN single point (20 atoms, 120 k-points): 45 s on 16 vCPUs (Intel Xeon).", "Together these used 98 vCPU-minutes."]}}